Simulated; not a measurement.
{"formula": "Bi4Ta2O11", "space_group": "P-1", "property": "vacancy", "of": {"defect": "O vacancy", "site": ["O", "2i", 0.0947, 0.6131, 0.118], "charge": 0}, "method": {"name": "r²SCAN supercell, relaxed in a fixed cell", "program": "dft", "known_error": "In 25 pure metals the vacancy's energy was 0.3 eV from the measured one on average and up to 1.1 eV off, and O's in twelve oxides 0.8 eV and up to 1.9; no alloy or metallic compound was checked, and of magnetic compounds only two oxides, whose O vacancies were 0.3 and 0.9 eV too high."}, "notes": ["It is in a supercell of 68 atoms that repeats every 10.1 Å.", "In the compound the chemical potential of O is at most its element's, and wherever it is lower, the vacancy costs less by as much.", "Only the neutral defect was calculated, though in a crystal with a gap a charged one may cost less.", "An element's sites are numbered in the order in which the structure lists them.", "The values leave out spin–orbit coupling.", "The remaining notes are on the crystal's structure and ground state.", "With spin–orbit coupling a gap in r²SCAN is usually too narrow, so it needn't be nearer the real one than the gap without."], "caution": "The crystal's structure or ground state is in some doubt; see the notes after the results.", "structure": {"cell": {"a": 6.613, "b": 7.668, "c": 9.942, "alpha": 79.01, "beta": 89.57, "gamma": 89.87}, "sites": [["Bi", "2i", 0.0679, 0.0488, 0.3169], ["Bi", "2i", 0.1096, 0.5459, 0.3317], ["Bi", "2i", 0.2491, 0.8732, 0.023], ["Bi", "2i", 0.2644, 0.3749, 0.0196], ["Ta", "2i", 0.4105, 0.2024, 0.6906], ["Ta", "2i", 0.4155, 0.703, 0.6865], ["O", "2i", 0.0408, 0.0875, 0.1049], ["O", "2i", 0.0947, 0.6131, 0.118], ["O", "2i", 0.1316, 0.2576, 0.651], ["O", "2i", 0.1315, 0.6565, 0.673], ["O", "2i", 0.2832, 0.2691, 0.2623], ["O", "2i", 0.2862, 0.8542, 0.2629], ["O", "2i", 0.3428, 0.9464, 0.713], ["O", "2i", 0.3884, 0.1754, 0.8947], ["O", "2i", 0.4123, 0.6335, 0.9014], ["O", "2i", 0.4821, 0.4537, 0.685], ["O", "2i", 0.4941, 0.7823, 0.4998]], "relaxed_in": "r²SCAN", "starting_structure": "a calculated one from the Materials Project"}, "values": {"formation_energy_with_its_atom_put_in_its_element_eV": 3.32, "the_same_with_no_atom_moved_eV": 3.66, "element_as": "O₂ molecules", "change_of_net_moment_muB": 0.0}, "ground_state": {"method": "r²SCAN", "program": "dft", "energy_above_hull_meV_per_atom": 0, "magnetic_order": "none"}, "notes_on_the_results": {"notes": ["Of the sites that DFT relaxed, the cheapest is O2.", "Relaxing moves the nearest atoms: 3 Bi by between 0.22 Å inwards and 0.05 Å outwards.", "The crystal's gap in r²SCAN is 3.29 eV, and the vacancy leaves 2.0 electrons in it, about 1.4 eV above the valence band.", "A learned potential (PET-OMat) gave DFT its first guesses, and found no other low minimum by pushing the atoms around this vacancy. Also relaxed: O1, 0.01 eV higher (its largest move is Bi's 0.26 Å and its highest filled level lies about 1.3 eV above the valence band); O5, 0.76 eV higher (its largest move is Bi's 0.53 Å and its highest filled level lies about 1.3 eV above the valence band); O6, 0.86 eV higher (its largest move is Bi's 0.54 Å and its highest filled level lies about 1.2 eV above the valence band); O8, 0.89 eV higher; O9, 0.97 eV higher; O3, 1.28 eV higher; O10 from the undistorted crystal, 2.19 eV higher; O7 from the undistorted crystal, 2.42 eV higher; O11 from the undistorted crystal, 2.51 eV higher. A further site was relaxed only with that potential, which can't rule out O4.", "The remaining notes are on the crystal's structure and ground state.", "The ground state's band edges weren't searched for again with spin–orbit coupling, so its gap with that may be too wide.", "Without spin–orbit coupling, a wide gap in r²SCAN of an oxide of Bi is typically within about 10% of the measured edge of absorption."]}, "run_times": {"this_property": ["The learned potential PET-OMat, relaxations of a supercell with a vacancy (67 atoms, 11 defect positions): 4.1 min on 16 vCPUs (AMD EPYC).", "r²SCAN relaxation in a fixed cell, 20 runs (8 k-points): from 44 s (67 atoms, 8 steps) to 2.3 min (67 atoms, 23 steps) on 16 vCPUs (AMD EPYC), summing to 22 min.", "r²SCAN single point, 51 runs: from 14 s (34 atoms, 36 k-points) to 75 s (67 atoms, 8 k-points, spin-polarised) on 16 vCPUs, summing to 33 min.", "r²SCAN single point (34 atoms, 16 k-points): 22 s on 4 vCPUs (AMD EPYC).", "Together these used 16 vCPU-hours.", "Its runs, timed or not, include those on the perfect crystal, but not any shared ones behind its element's energy."]}}